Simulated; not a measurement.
{"material": "P4/mmm CuAu(001) on F-43m AlSb(100)", "family": "metals on semiconductors and insulators", "design": {"substrate": "AlSb", "film": "CuAu", "fit": 1}, "method": "One abrupt interface between two stoichiometric slabs in vacuum, at 0 K, with the film strained to the substrate. Indices are on the axes of each space group's standard setting. Each crystal was relaxed beforehand in r²SCAN+rVV10 in VASP. The learned potential PET-MAD ranked its faces and endings, and with D3 chose the arrangement, and but for magnetic metals and some other magnets set the film's thinning and inner displacements and each slab's far face, which DFT holds as they are. r²SCAN+rVV10 in our DFT code (PAW, 480 eV, dipole correction) relaxed up to 6 Å on each side of the interface, and the same atoms of each slab alone, for up to three pairs of endings. The values are those of the pair with the highest work of separation less the cost of its two cuts, which is the potential's less what the bare slabs gain in DFT. Band edges are those of the unstrained bulk crystals in HSE06, plus any spin–orbit shift from r²SCAN in VASP, lined up by the atoms' potentials in each slab's middle, and followed to the interface along any field there.", "check_against_measurements": {"summary": "The barriers were compared with published measurements on 249 pairs, whatever face was measured and with a pair's two barriers related by its measured gap, and were 0.45 eV off for electrons and 0.53 for holes (root mean square), with the largest misses on wide gaps. Their differences between two substrates under one metal beat predicting none, though for electrons only narrowly without the gaps of over 5 eV, but those between two metals on one substrate didn't: they were 0.44 eV off against 0.38, though 70% of those measured at 0.2 eV or more had the right sign. The works were compared with those of 62 pairs, mostly from liquid drops on ceramics or glass and then raised by 28% (the median by which the solid metals' calculated surface energies exceed their liquids' measured surface tensions), and were 0.76 J/m² too high on average, most of all on nitrides, SiC and diamond, and their differences were worse than predicting none (1.04 against 0.54 J/m²). The dipole is unchecked. Where two metals' barriers were calculated to differ by 0.65 eV or more, the measured difference was typically a third of that, so a ranking of metals is the calculation's, and may not hold in real contacts. The 25 electron barriers that were calculated at 0.6 eV or less, with 1.5 eV or more for holes, were 0.5 eV too low on average. About a fifth of the library was added after this comparison: most of its magnets, ordered alloys and semimetals, every crystal of over 24 atoms, and those with Pr, Nd or a noble gas. Eleven electron barriers with those metals, seven of them Cr's, were then 0.77 eV off, or 0.43 without Cr on BN, which was 2.2 eV too low. Three more were stopped unfinished.", "properties": {"electron barrier": {"bar": "missed, with an error in a change of substrate of 0.63 eV, against a bar of 0.40 and 1.31 for predicting no change", "least_change_taken_as_resolved": "0.65 eV"}, "hole barrier": {"bar": "missed, with an error in a change of substrate of 0.80 eV, against a bar of 0.40 and 1.71 for predicting no change", "least_change_taken_as_resolved": "0.8 eV"}}, "failed": {"a barrier's change between two metals on one substrate": "an error of 0.44 eV, against a bar of 0.40 and 0.38 for predicting no change", "work of separation": "an error in a change of 1.04 J/m², against a bar of 0.45 and 0.54 for predicting no change"}}, "warnings": ["Nothing tests how far the two crystals would react in time, or whether this interface could be grown. Other faces, endings or oxygen contents can give very different values."], "caution": "Some of these results are doubtful; see the notes after them.", "substrate": {"formula": "AlSb", "space_group": "F-43m", "face": "(100)", "cells_in_the_ending": 2, "outer_planes_before_relaxing": "Al, Sb₂ at 1.5 Å", "on_the_relaxed_bare_face": "each element's outermost atom lies at a depth of 0.0 Å for Sb and 0.2 Å for Al", "hse06_gap_eV": 1.55, "r2scan_rvv10_gap_without_spin_orbit_coupling_eV": 1.45, "spin_orbit_coupling_included": true, "bare_ionisation_energy_eV": 5.06, "bare_electron_affinity_eV": 3.51}, "film": {"formula": "CuAu", "space_group": "P4/mmm", "face": "(001)", "cells_in_the_ending": 1, "outer_planes_before_relaxing": "Cu, Au at 1.7 Å", "on_the_relaxed_bare_face": "each element's outermost atom lies at a depth of 0.0 Å for Cu and 1.4 Å for Au", "note": "The lattice lengths are the unstrained crystal's, and the bare levels the strained film's.", "bare_work_function_eV": 4.39}, "fit": "9 cells of CuAu(001) on 4 of AlSb(100), with [010] along [01-1], in 76.0 Å² and 136 atoms; the film is strained by +0.3% and +0.3% in the plane and −0.5% along its normal", "values": {"electron_barrier_eV": 0.96, "hole_barrier_eV": 0.6, "work_of_separation_J_per_m2": 2.08, "shortest_distance_across_A": 2.45, "interface_dipole_eV": -0.08}, "standard_errors": {}, "definitions": {"electron_barrier_eV": "The substrate's conduction edge less the Fermi level.", "hole_barrier_eV": "The Fermi level less the substrate's valence edge.", "work_of_separation_J_per_m2": "The energy to part the interface into two relaxed slabs, with the film still strained.", "shortest_distance_across_A": "The shortest distance between an atom of the substrate and one of the film.", "interface_dipole_eV": "How far joining raises the film's levels against the substrate's, from where a common vacuum level puts them."}, "search": ["the learned potential PET-MAD, with D3's dispersion, relaxed 32 placings of 4 pairs of endings, and has a work of separation of 2.18 J/m² for this one", "AlSb(100) is made neutral by a partly filled outer plane, and ends, before relaxing and in 2 cells of its face, in Al, Sb₂ at 1.5 Å", "CuAu ends, before relaxing and in one cell of its face, in Cu, Au at 1.7 Å"], "other_endings": ["in the same DFT with AlSb ending in Sb, Al₂ at 1.5 Å, which ranks 0.07 J/m² behind: electron barrier 1.12 eV, hole barrier 0.44 eV, dipole −0.84 eV and work of separation 2.34 J/m², with a bare ionisation energy of 5.66 eV for AlSb and Cu–Al nearest across (its joined cell's furthest atom, of Cu, moved 2.11 Å; less sure, for a field in a slab, states deep in a bare slab's gap, a rearranged joined cell and the start of a reaction or of mixing)", "in the same DFT with CuAu ending in Au, Cu at 1.7 Å, which ranks 0.70 J/m² behind: electron barrier 1.23 eV, hole barrier 0.32 eV, dipole +0.28 eV and work of separation 1.40 J/m², with a bare work function of 5.01 eV for CuAu and Au–Al nearest across (its joined cell's furthest atom, of Al, moved 0.98 Å; less sure, for a rearranged bare slab)"], "bonding": "shortest distance across 2.45 Å (Cu–Al, the film's atom first); contacts within 1.17 times their covalent radii and 0.7 Å of both atoms' shortest: Cu–Al 10.5 per nm² at 2.45–2.68 Å, Cu–Sb 15.8 per nm² at 2.49–2.97 Å, Au–Al 6.6 per nm² at 2.58–2.91 Å", "structure": {"cell_A": [[0.0, 8.719, 0.0], [-8.719, 0.0, 0.0], [0.0, 0.0, 50.4]], "symbols": "Al Sb Sb Al Al Sb Sb Al Al Sb Sb Al Al Sb Sb Al Al Sb Sb Al Al Sb Sb Al Al Sb Sb Al Al Sb Sb Al Al Sb Sb Al Al Sb Sb Al Al Sb Sb Al Al Sb Sb Al Al Sb Sb Al Al Sb Sb Al Al Sb Sb Al Al Sb Sb Al Au Cu Au Cu Au Cu Au Cu Au Cu Au Cu Au Cu Au Cu Au Cu Au Cu Au Cu Au Cu Au Cu Au Cu Au Cu Au Cu Au Cu Au Cu Au Cu Au Cu Au Cu Au Cu Au Cu Au Cu Au Cu Au Cu Au Cu Au Cu Au Cu Au Cu Au Cu Au Cu Au Cu Au Cu Au Cu Au Cu", "substrate_atoms": 64, "positions_from_the_learned_potential_A": [[-8.71, 0.04, 8.17], [-6.8, 4.37, 7.43], [-1.9, 4.37, 7.44], [-6.52, 2.19, 9.02], [-2.18, 2.19, 9.02], [-8.71, 2.14, 10.61], [-8.71, 6.58, 10.61], [-0.0, 0.0, 12.15], [-0.0, 4.36, 12.15], [-6.54, 4.36, 13.69], [-2.18, 4.36, 13.69], [-6.54, 2.18, 15.23], [-2.18, 2.18, 15.23], [-0.0, 2.18, 16.77], [-8.72, 6.54, 16.77], [-0.0, 0.0, 18.31], [-0.0, 4.36, 18.31], [-6.54, 4.36, 19.85], [-2.18, 4.36, 19.85], [-6.54, 2.18, 21.39], [-2.18, 2.18, 21.39], [-0.0, 2.18, 22.94], [-0.0, 6.54, 22.94], [-0.0, 0.0, 24.48], [-0.0, 4.36, 24.48], [-6.53, 4.38, 26.05], [-2.19, 4.36, 26.05], [-6.61, 2.12, 27.44], [-2.21, 2.24, 27.7], [-8.69, 1.71, 29.03], [-0.17, 6.58, 29.11], [-1.09, 4.12, 30.11], [-4.35, 4.4, 8.17], [-2.44, 0.01, 7.43], [-6.26, 0.01, 7.44], [-2.16, 6.55, 9.02], [-6.54, 6.55, 9.02], [-4.35, 6.5, 10.61], [-4.35, 2.22, 10.61], [-4.36, 4.36, 12.15], [-4.36, 8.72, 12.15], [-2.18, 0.0, 13.69], [-6.54, 8.72, 13.69], [-2.18, 6.54, 15.23], [-6.54, 6.54, 15.23], [-4.36, 6.54, 16.77], [-4.36, 2.18, 16.77], [-4.36, 4.36, 18.31], [-4.36, 0.0, 18.31], [-2.18, 0.0, 19.85], [-6.54, 0.0, 19.85], [-2.18, 6.54, 21.39], [-6.54, 6.54, 21.39], [-4.36, 6.54, 22.94], [-4.36, 2.18, 22.94], [-4.36, 4.36, 24.48], [-4.36, 0.0, 24.48], [-2.19, 0.14, 25.99], [-6.53, 8.65, 25.97], [-2.22, 6.65, 27.39], [-6.49, 6.55, 27.61], [-4.07, 6.57, 29.34], [-4.49, 1.84, 29.01], [-5.12, 8.7, 31.04], [-6.69, 6.91, 42.97], [-8.15, 5.45, 41.33], [-6.69, 6.91, 39.62], [-8.15, 5.46, 37.92], [-6.69, 6.91, 36.22], [-8.18, 5.54, 34.48], [-6.67, 7.02, 32.68], [-7.99, 5.32, 31.2], [-6.69, 1.09, 42.97], [-8.15, 8.36, 41.33], [-6.69, 1.1, 39.62], [-8.15, 8.36, 37.92], [-6.69, 1.1, 36.22], [-8.16, 8.33, 34.5], [-6.74, 1.09, 32.8], [-8.38, 8.5, 30.84], [-6.69, 4.0, 42.97], [-8.15, 2.55, 41.33], [-6.69, 4.0, 39.62], [-8.15, 2.55, 37.92], [-6.69, 4.0, 36.22], [-8.21, 2.52, 34.52], [-6.7, 4.0, 33.01], [-8.01, 2.72, 31.2], [-3.79, 6.91, 42.97], [-5.24, 5.45, 41.33], [-3.78, 6.91, 39.62], [-5.24, 5.46, 37.92], [-3.79, 6.91, 36.22], [-5.24, 5.53, 34.51], [-3.76, 6.89, 32.79], [-5.36, 5.22, 31.2], [-3.79, 1.09, 42.97], [-5.24, 8.36, 41.33], [-3.78, 1.1, 39.62], [-5.24, 8.36, 37.92], [-3.79, 1.1, 36.22], [-5.27, 8.33, 34.54], [-3.76, 1.04, 32.93], [-6.54, 7.0, 30.01], [-3.79, 4.0, 42.97], [-5.24, 2.55, 41.33], [-3.78, 4.0, 39.62], [-5.24, 2.55, 37.92], [-3.79, 4.0, 36.22], [-5.23, 2.52, 34.55], [-3.73, 4.04, 32.89], [-5.26, 2.66, 31.27], [-0.88, 6.91, 42.97], [-2.33, 5.45, 41.33], [-0.88, 6.91, 39.62], [-2.33, 5.46, 37.92], [-0.88, 6.91, 36.22], [-2.29, 5.5, 34.52], [-0.91, 6.92, 32.71], [-3.54, 4.13, 30.01], [-0.88, 1.09, 42.97], [-2.33, 8.36, 41.33], [-0.88, 1.1, 39.62], [-2.33, 8.36, 37.92], [-0.88, 1.1, 36.22], [-2.29, 8.32, 34.53], [-0.91, 1.07, 32.77], [-2.45, 8.32, 30.92], [-0.88, 4.0, 42.97], [-2.33, 2.55, 41.33], [-0.88, 4.0, 39.62], [-2.33, 2.55, 37.92], [-0.88, 4.0, 36.22], [-2.3, 2.54, 34.54], [-0.95, 4.03, 32.78], [-2.46, 2.28, 31.05]], "relaxed_positions_A": [[-8.71, 0.04, 8.17], [-6.8, 4.37, 7.43], [-1.9, 4.37, 7.44], [-6.52, 2.19, 9.02], [-2.18, 2.19, 9.02], [-8.71, 2.14, 10.61], [-8.71, 6.58, 10.61], [0.0, 0.0, 12.15], [0.0, 4.36, 12.15], [-6.54, 4.36, 13.69], [-2.18, 4.36, 13.69], [-6.54, 2.18, 15.23], [-2.18, 2.18, 15.23], [0.0, 2.18, 16.77], [-8.72, 6.54, 16.77], [0.0, 0.0, 18.31], [0.0, 4.36, 18.31], [-6.54, 4.36, 19.85], [-2.18, 4.36, 19.85], [-6.54, 2.18, 21.39], [-2.18, 2.18, 21.39], [0.0, 2.18, 22.94], [0.0, 6.54, 22.94], [0.0, 0.0, 24.48], [0.0, 4.36, 24.48], [-6.53, 4.41, 26.05], [-2.19, 4.33, 26.04], [-6.58, 2.16, 27.46], [-2.2, 2.19, 27.68], [-8.67, 1.77, 29.03], [-0.2, 6.64, 29.18], [-1.11, 4.13, 30.14], [-4.35, 4.4, 8.17], [-2.44, 0.01, 7.43], [-6.26, 0.01, 7.44], [-2.16, 6.55, 9.02], [-6.54, 6.55, 9.02], [-4.35, 6.5, 10.61], [-4.35, 2.22, 10.61], [-4.36, 4.36, 12.15], [-4.36, 8.72, 12.15], [-2.18, 0.0, 13.69], [-6.54, 8.72, 13.69], [-2.18, 6.54, 15.23], [-6.54, 6.54, 15.23], [-4.36, 6.54, 16.77], [-4.36, 2.18, 16.77], [-4.36, 4.36, 18.31], [-4.36, 0.0, 18.31], [-2.18, 0.0, 19.85], [-6.54, 0.0, 19.85], [-2.18, 6.54, 21.39], [-6.54, 6.54, 21.39], [-4.36, 6.54, 22.94], [-4.36, 2.18, 22.94], [-4.36, 4.36, 24.48], [-4.36, 0.0, 24.48], [-2.18, 0.11, 25.97], [-6.53, 8.67, 25.98], [-2.23, 6.62, 27.39], [-6.5, 6.57, 27.64], [-4.07, 6.58, 29.37], [-4.46, 1.89, 29.04], [-5.04, 8.73, 31.05], [-6.7, 6.91, 43.11], [-8.15, 5.45, 41.47], [-6.69, 6.91, 39.76], [-8.15, 5.45, 38.06], [-6.7, 6.91, 36.36], [-8.18, 5.52, 34.59], [-6.68, 7.01, 32.73], [-7.98, 5.3, 31.22], [-6.7, 1.09, 43.11], [-8.15, 8.36, 41.47], [-6.69, 1.09, 39.76], [-8.15, 8.36, 38.06], [-6.7, 1.09, 36.36], [-8.15, 8.34, 34.6], [-6.73, 1.08, 32.82], [-8.43, 8.59, 30.87], [-6.7, 4.0, 43.11], [-8.15, 2.55, 41.47], [-6.69, 4.0, 39.76], [-8.15, 2.55, 38.06], [-6.7, 4.0, 36.36], [-8.2, 2.52, 34.63], [-6.71, 4.0, 33.06], [-8.06, 2.68, 31.27], [-3.79, 6.91, 43.11], [-5.24, 5.45, 41.47], [-3.79, 6.91, 39.76], [-5.24, 5.45, 38.06], [-3.79, 6.91, 36.36], [-5.27, 5.53, 34.63], [-3.76, 6.88, 32.87], [-5.36, 5.24, 31.27], [-3.79, 1.09, 43.11], [-5.24, 8.36, 41.47], [-3.79, 1.09, 39.76], [-5.24, 8.36, 38.06], [-3.79, 1.09, 36.36], [-5.29, 8.32, 34.65], [-3.78, 1.04, 33.05], [-6.54, 7.04, 30.05], [-3.79, 4.0, 43.11], [-5.24, 2.55, 41.47], [-3.79, 4.0, 39.76], [-5.24, 2.55, 38.06], [-3.79, 4.0, 36.36], [-5.25, 2.52, 34.66], [-3.75, 4.04, 33.0], [-5.26, 2.67, 31.33], [-0.88, 6.91, 43.11], [-2.34, 5.45, 41.47], [-0.88, 6.91, 39.76], [-2.34, 5.45, 38.06], [-0.88, 6.91, 36.36], [-2.29, 5.5, 34.63], [-0.88, 6.91, 32.77], [-3.56, 4.15, 30.09], [-0.88, 1.09, 43.11], [-2.34, 8.36, 41.47], [-0.88, 1.09, 39.76], [-2.34, 8.36, 38.06], [-0.88, 1.09, 36.36], [-2.29, 8.3, 34.64], [-0.9, 1.07, 32.88], [-2.41, 8.34, 31.08], [-0.88, 4.0, 43.11], [-2.34, 2.55, 41.47], [-0.88, 4.0, 39.76], [-2.34, 2.55, 38.06], [-0.88, 4.0, 36.36], [-2.3, 2.55, 34.66], [-0.96, 4.04, 32.84], [-2.49, 2.32, 31.23]], "largest_force_eV_per_A": 0.027}, "notes_on_the_results": {"known_limit": "Against measurements of liquid metals on crystals with a gap, this method's works of separation did worse than predicting no change. They are those of ideal, clean faces, and can be many times the measured ones, above all on diamond, SiC and nitrides. Our DFT code often warns that a k-mesh, which is shifted off Γ, lacks the crystal's symmetry. For 107 bulk crystals with that warning, the HSE06 gaps were within 0.1 eV of VASP's. Its effect on the slabs is untested. ", "warnings": ["AlSb's bare levels, and so the dipole, are those of its partly filled plane, and may be far from a real surface's. So may the line-up, where the crystals hardly bond.", "The joined cell has rearranged, moving an atom of Al in AlSb by 1.2 Å and an atom of Cu in CuAu by 2.2 Å, and another search could end elsewhere.", "The crystals have begun to react or mix, and the values include that. These atoms have lost at least half of their shortest bonds to their own crystal, and are bonded to the other: 2 Cu of CuAu (from Au to Al).", "Alone, the slab of AlSb has rearranged, moving an atom of Al by 1.6 Å. Its bare levels are that slab's, and the work is measured against it.", "The calculated cell of CuAu differs in shape from its measured one by over 5%, so the fit and the strains may not be the real crystal's."]}, "run_times": ["structure search with the learned potential PET-MAD and D3 (136 atoms): 429 s on 16 vCPUs (AMD EPYC).", "r²SCAN+rVV10 potentials and edges of a bulk crystal in our DFT code (2 atoms): 8 s on 16 vCPUs (AMD EPYC).", "HSE06 band edges of a bulk crystal in our DFT code (2 atoms): 15 s on 16 vCPUs (AMD EPYC).", "r²SCAN+rVV10 relaxation of a slab in our DFT code, 7 runs (64 to 136 atoms): 57 to 541 s each on 16 vCPUs (AMD EPYC).", "r²SCAN+rVV10 single point of a slab in our DFT code, 7 runs (64 to 136 atoms): 49 to 612 s each on 16 vCPUs (AMD EPYC, Intel Xeon)."]}